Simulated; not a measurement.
{"formula": "CsBiTeO6", "space_group": "P312", "property": "band gap", "method": {"name": "HSE06, without phonons or spin–orbit coupling, but for the values that name the coupling", "program": "dft", "known_error": "In our tests on 150 semiconductors to which it gave 1 to 4 eV, HSE06 missed the measured gap by 0.3 eV on average, and was up to about 1 eV too narrow in ionic ones."}, "notes": ["HSE06's band edges were sought on its k-mesh, at points where the ground state's bands lie at or near their edges, and where its own levels pointed to a narrower gap. So a place that symmetry doesn't fix is usually taken from those bands, and is only rough.", "The change that spin–orbit coupling makes to the gap is from HSE06 made self-consistent with it.", "Coordinates of k are in the reciprocal axes of the conventional cell."], "values": {"band_gap_eV": 3.02, "gap_type": "indirect", "valence_top_at": "near k = (0.33, 0.33, 0.33)", "conduction_bottom_at": "Γ", "least_direct_gap_eV": 3.15, "least_direct_gap_at": "Γ", "band_gap_with_spin_orbit_eV": 3.04, "least_direct_gap_with_spin_orbit_eV": 3.17}, "structure": {"cell": {"a": 5.43, "c": 6.798}, "sites": [["Cs", "1a", 0, 0, 0], ["Bi", "1d", "1/3", "2/3", 0.5], ["Te", "1f", "2/3", "1/3", 0.5], ["O", "6l", 0.3975, 0.0234, 0.6667]], "relaxed_in": "r²SCAN", "starting_structure": "a calculated one from the Alexandria database"}, "ground_state": {"method": "r²SCAN", "program": "dft", "energy_above_hull_meV_per_atom": 27, "band_gap_eV": 2.09, "band_gap_with_spin_orbit_eV": 2.11, "magnetic_order": "none"}, "notes_on_the_results": {"notes": ["The remaining notes are on the crystal's structure and ground state.", "The crystal lies 27 meV per atom above another structure of this formula, one from our own calculations in space group Imma."]}, "run_times": {"this_property": ["HSE06 single point with band energies, 2 runs (9 atoms): 6 s (3×3×3 k-mesh, bands at 1 k-point) and 16 s (81 k-points, bands at 4 k-points) on 16 vCPUs (AMD EPYC).", "HSE06+SOC single point with band energies (9 atoms, 3×3×3 k-mesh, bands at 1 k-point): 37 s on 16 vCPUs (AMD EPYC).", "Together these used 16 vCPU-minutes."]}}